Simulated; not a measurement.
{"formula": "Ni31Si12", "space_group": "P321", "property": "relaxed structure and ground state", "method": {"name": "revPBE+D3", "program": "dft", "in_general": "The crystal is relaxed with density functional theory in a plane-wave PAW code, using revPBE+D3, with spin. That is revPBE, a GGA functional, with the D3(BJ) correction for dispersion forces. DFT starts from a learned potential's guess (PET-MAD or PET-OMat) where that lies near the starting structure, and from the starting structure too where the guess goes far. A few collinear magnetic orders are tried wherever a moment survives, and the relaxation keeps the starting symmetry unless such an order lowers it. All this is at 0 K, for perfectly ordered crystals, without zero-point energy, spin–orbit coupling or a Hubbard U."}, "values": {"volume_Å3_per_atom": 10.45, "density_g_per_cm3": 7.97, "formation_energy_eV_per_atom": -0.605, "band_gap_eV": 0.0, "magnetic_order": "none"}, "structure": {"cell": {"a": 6.561, "c": 12.057}, "sites": [["Ni", "1a", 0, 0, 0], ["Ni", "2c", 0, 0, 0.4023], ["Ni", "2d", "1/3", "2/3", 0.0656], ["Ni", "2d", "1/3", "2/3", 0.5721], ["Ni", "6g", 0.0346, 0.3583, 0.1948], ["Ni", "6g", 0.0376, 0.7024, 0.6976], ["Ni", "6g", 0.059, 0.6918, 0.9032], ["Ni", "6g", 0.0755, 0.4091, 0.4042], ["Si", "2c", 0, 0, 0.2056], ["Si", "2d", "1/3", "2/3", 0.2745], ["Si", "2d", "1/3", "2/3", 0.7768], ["Si", "3e", 0.3503, 0, 0], ["Si", "3f", 0.6821, 0, 0.5]], "relaxed_in": "revPBE+D3", "starting_structure": "a measured one from the Crystallography Open Database", "before_relaxation": {"space_group": "P321", "cell": {"a": 6.671, "c": 12.288}, "sites": [["Ni", "1a", 0, 0, 0], ["Ni", "2c", 0, 0, 0.4049], ["Ni", "2d", "1/3", "2/3", 0.0667], ["Ni", "2d", "1/3", "2/3", 0.5717], ["Ni", "6g", 0.034, 0.358, 0.1935], ["Ni", "6g", 0.038, 0.702, 0.6983], ["Ni", "6g", 0.064, 0.691, 0.9046], ["Ni", "6g", 0.079, 0.413, 0.4036], ["Si", "2c", 0, 0, 0.213], ["Si", "2d", "1/3", "2/3", 0.274], ["Si", "2d", "1/3", "2/3", 0.775], ["Si", "3e", 0.349, 0, 0], ["Si", "3f", 0.682, 0, 0.5]]}}, "measured": ["Measured at an unlisted temperature: a = 6.671 Å and c = 12.288 Å (Frank and Schubert, Acta Crystallographica B 27, 916, 1971; COD 2106046). The relaxed volume is 5.1% smaller. In the measured cell, the relaxed fractional coordinates put every atom within 0.10 Å of its measured place."], "notes_on_the_results": {"notes": ["Relaxed Ni₃₁Si₁₂: space group P321, 43 atoms in the primitive cell, 10.45 Å³ per atom, 7.97 g/cm³", "Neighbours: Ni1 has 5 Si (3 at 2.30 and 2 at 2.48 Å) and 6 Ni at 2.53 Å. Ni2 has 7 Ni (1 at 2.36, 3 at 2.41 and 3 at 2.47 Å) and 4 Si (1 at 2.37 and 3 at 2.40 Å). Ni3 has 4 Si (3 at 2.28 and 1 at 2.52 Å) and 9 Ni (3 at 2.50, 3 at 2.53 and 3 at 2.72 Å). Ni4 has 4 Si (3 at 2.40 and 1 at 2.47 Å) and 9 Ni (3 at 2.49, 3 at 2.56 and 3 at 2.64 Å). Ni5 has 4 Si (1 at 2.21, 1 at 2.25 and 2 at 2.36 Å) and 8 Ni at 2.43 to 2.64 Å [anticuboctahedron]. Ni6 has 4 Si (1 at 2.28, 2 at 2.39 and 1 at 2.45 Å) and 9 Ni at 2.41 to 2.73 Å. Ni7 has 5 Si at 2.29 to 2.81 Å and 8 Ni at 2.43 to 2.72 Å. Ni8 has 3 Si (1 at 2.27, 1 at 2.30 and 1 at 2.38 Å) and 8 Ni at 2.46 to 2.73 Å. Si1 has 11 Ni at 2.25 to 2.60 Å. Si2 and Si3 have 10 Ni at 2.21 to 2.52 Å. Si4 has 11 Ni (9 at 2.28 to 2.38 and 2 at 2.81 Å). Si5 has 10 Ni at 2.27 to 2.40 Å. The shortest Si–Si distance is 3.38 Å.", "Formation energy: −0.605 eV per atom, from ferromagnetic fcc Ni (space group Fm-3m) and Si (space group Fd-3m).", "Magnetism: no moments. No lower state came from starting with parallel spins.", "Band gap (revPBE+D3): none, so it is a metal. The density of states at the Fermi level, averaged over about 0.1 eV, is 0.59 per eV per atom."]}, "run_times": {"this_calculation": ["The learned potential PET-OMat, first guess at the structure, which DFT may not use (43 atoms): 7 s on 4 vCPUs (AMD EPYC).", "revPBE+D3 single point, 2 runs (43 atoms): 44 s (81 k-points, light settings) and 97 s (36 k-points, spin-polarised) on 4 vCPUs (Intel Xeon).", "revPBE+D3 single point, 3 runs (43 atoms): from 45 s (81 k-points, spin-polarised, light settings) to 64 s (243 k-points) on 16 vCPUs, summing to 2.8 min.", "revPBE+D3 relaxation (43 atoms, 108 k-points, 6 steps): 66 s on 16 vCPUs (Intel Xeon).", "revPBE+D3 single point with band energies (43 atoms, 144 k-points, bands at 69 k-points): 1.7 min on 16 vCPUs (Intel Xeon).", "s-dftd3, D3 dispersion energies at several volumes (43 atoms): 1 s on 4 vCPUs (AMD EPYC).", "Together these used 1.7 vCPU-hours."]}}